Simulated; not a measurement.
{"formula": "NaMnInBr4", "space_group": "P2_1/m", "property": "magnetic ordering temperature, exchange couplings and magnons", "method": {"name": "r²SCAN+U+rVV10 (U = 1.7 eV on Mn) fit to collinear orders' energies, with a classical Monte Carlo", "program": "The DFT code and UppASD 6.0.2", "known_error": "On oxides and fluorides with a U it was mostly too low, and came within a quarter of the measured ordering temperature for 7 of 9 in our first test but only 1 of 11 in a second, where it gave 0.1 to 2 times the measured one, and it was far too high for a ferromagnetic iodide."}, "notes": ["These values belong to the calculated collinear order, which may well not be the real one, and another order would have others.", "The couplings are from the energies of collinear orders, with the relaxed crystal held. 17 runs were made, in cells of up to 28 atoms. The k-meshes have 12 to 24 points.", "The model leaves out anisotropy, which can hold a collinear order against a small gain.", "The Curie–Weiss temperature is much rougher than an ordering temperature, and can have the wrong sign where couplings compete.", "A coupling's neighbours are the number of such pairs that an atom of its first site has, on average.", "With the same couplings, quantum spins S would have mean-field and Curie–Weiss temperatures (S + 1)/S times as large as these classical ones.", "With a U the couplings and magnons may still be too strong. Classical spins order too low, which can hide that in the temperature.", "The remaining notes are on the crystal's structure and ground state.", "In our tests on five chlorides and bromides, the gap in r²SCAN with a U was up to 1.5 eV too narrow.", "r²SCAN+U+rVV10 can choose the wrong magnetic order, or give one to a crystal that really has none."], "caution": "Some of these results are doubtful; see the notes after them.", "structure": {"cell": {"a": 7.051, "b": 7.345, "c": 8.708, "beta": 107.26}, "sites": [["Na", "2e", 0.2243, 0.25, 0.0605], ["Mn", "2e", 0.7666, 0.25, 0.1799], ["In", "2e", 0.229, 0.25, 0.5551], ["Br", "2e", 0.5364, 0.25, 0.9007], ["Br", "2e", 0.5729, 0.25, 0.3769], ["Br", "4f", -0.0117, 0.0076, 0.774]], "relaxed_in": "r²SCAN+U+rVV10 (U = 1.7 eV on Mn)", "starting_structure": "a calculated one from the Alexandria database"}, "values": {"neel_temperature_K": null, "mean_field_temperature_K": null, "curie_weiss_temperature_K": -7.1, "model_keeps_the_order": false, "magnon_bandwidth_meV": null, "mean_spins_with_what_they_induce_μB": {"Mn": 5.0}, "chief_couplings": [{"pair": "Mn–Mn", "distance_Å": 5.52, "neighbours": 2, "spins": "opposed", "J_meV": -0.41}, {"pair": "Mn–Mn", "distance_Å": 6.35, "neighbours": 2, "spins": "parallel", "J_meV": 0.05}, {"pair": "Mn–Mn", "distance_Å": 6.67, "neighbours": 2, "spins": "parallel", "J_meV": -0.04}, {"pair": "Mn–Mn", "distance_Å": 7.05, "neighbours": 2, "spins": "opposed", "J_meV": -0.13}, {"pair": "Mn–Mn", "distance_Å": 7.35, "neighbours": 2, "spins": "parallel", "J_meV": -0.26}, {"pair": "Mn–Mn", "distance_Å": 8.43, "neighbours": 2, "spins": "opposed", "J_meV": -0.09}, {"pair": "Mn–Mn", "distance_Å": 8.71, "neighbours": 2, "spins": "parallel", "J_meV": -0.04}]}, "ground_state": {"method": "r²SCAN+U+rVV10", "program": "dft", "energy_above_hull_meV_per_atom": 75, "magnetic_order": "antiferromagnetic"}, "notes_on_the_results": {"notes": ["They are fitted to E = −Σ J e·e over pairs of unit vectors, so a positive J favours parallel spins. There are 7 couplings, out to 8.7 Å, which take in those of longer bonds. The fit misses the energies by 0.04 meV per spin, where those energies span 1.4 meV per spin. So large a misfit could hide weak couplings that matter, so the results are rough.", "All of one atom's couplings add up to: Mn +0.68 meV. In such a sum each counts as positive where it favours this order. In the model, parallel spins lie 1.3 meV per spin above this order, with the structure held.", "Cooled in UppASD, the model ends in a spiral or canted state, 0.17 meV per spin below this order. That gain is 33.7% of the cooled state's energy. In that state the Mn–Mn pairs at 5.52 Å that are opposed in this order have a mean cosine of −0.38, and the Mn–Mn pairs at 7.35 Å that are parallel in this order have a mean cosine of −0.71.", "In a classical Monte Carlo (UppASD) the cooled state orders at 1.8 K, against 3.9 K in mean field. Since that state isn't the collinear order that was calculated, neither of its temperatures is given as a value."]}, "run_times": {"this_property": ["r²SCAN+U+rVV10 single point, 15 runs (28 atoms, 12 k-points, spin-polarised): 9 to 23 s each on 16 vCPUs, summing to 3.5 min.", "r²SCAN+U+rVV10 single point, 2 runs (14 atoms, 24 k-points, spin-polarised): 31 to 37 s each on 4 vCPUs (Intel Xeon).", "UppASD, classical Heisenberg Monte Carlo temperature scan with the model's ground state (4 spins and 28 couplings per cell, supercells of some thousands of spins): 33 s on 16 vCPUs (AMD EPYC).", "Together these used 69 vCPU-minutes."]}}